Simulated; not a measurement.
{"material": "amorphous Si₅₄La₃₉Mg₇ oxide", "family": "silicate glasses and oxynitrides", "design": {"base": "Si", "second": "Mg", "second_percent": 7, "third": "La", "third_percent": 39, "fourth": null, "fourth_percent": 0, "nitrogen": 0}, "nominal_atomic_percent": {"La": 14.26, "Mg": 2.56, "O": 63.44, "Si": 19.74}, "method": "One cell of this glass, which learned potentials quenched from the melt and DFT then relaxed. One cell's values scatter about the glass's. Springs kept the hot anions from pairing. So fast a quench leaves more disorder than a real glass has, and the composition may really crystallise or unmix. VASP then calculated the cells in r²SCAN+rVV10 at one k-point, without spin. A cell counts as relaxed if no force is over 0.15 eV/Å. A learned potential proposes how the ions follow a strain or a field, and directions in which it slides are pinned. That can leave one cell's modulus a fifth too high. The moduli are Voigt's averages, an upper bound. Neighbours are counted within 1.32 times the cation's usual distance to its three nearest anions, and their means are over the cations. The mean bond length averages each kind of bond's median. The formation energy is from the elements' crystals and molecules, whose runs had their own cutoff and k-meshes, with no correction. The electrons' responses are plain r²SCAN's. The spectrum is of independent electrons on a finer mesh, with the empty bands raised by HSE06's shift. Tauc's line is fitted where α is 30,000 to 200,000 per cm, and no gap is given where it ends well below the cells' lowest transitions. The index is at 633 nm, from ε∞ in a finite field, with that spectrum's dispersion.", "check_against_measurements": {"summary": "Against measurements on dense films and bulk glasses of oxides and oxynitrides, this method's mean error, and its root-mean-square error in a change, were: density 1% low and 5% (45 cases); Young's modulus 18% low and 21% (29 cases); index 1% high and 3% (34 cases); dielectric constant κ 3% low and 37% (76 cases); Tauc gap 13% low and 23% (31 cases, and 1 with no value). Over amorphous materials of all sorts, they were 1% high and 2% for 50 bond lengths, and 1% high and 13% for 53 coordination numbers. No formation energy or thermal conductivity was compared.", "properties": {"density": {"bar": "met", "least_change_taken_as_resolved": "12%"}, "Young's modulus": {"bar": "missed, with an error in a change of 21% (23% among films), against a bar of 11% and 64% for predicting no change", "least_change_taken_as_resolved": "26%"}, "refractive index": {"bar": "missed, with an error in a change of 4.1% among films, against a bar of 3.5% and 19% for predicting no change", "least_change_taken_as_resolved": "7%"}, "dielectric constant κ": {"bar": "missed, with an error in a change of 37% (45% among films), against a bar of 15% and 90% for predicting no change", "least_change_taken_as_resolved": "45%"}, "Tauc gap": {"bar": "missed, with an error in a change of 23%, against a bar of 9% and 39% for predicting no change", "least_change_taken_as_resolved": "26%"}, "mean bond length": {"bar": "missed, with an error in a change of 2.7% among films, against a bar of 2% and 22% for predicting no change", "least_change_taken_as_resolved": "4%"}, "mean coordination number": {"bar": "missed, with an error in a change of 13% (15% among films), against a bar of 10% and 69% for predicting no change", "least_change_taken_as_resolved": "17%"}}}, "known_limit": "In the comparison with measurements, five of nine films with much La or Zr had a calculated κ of 1.6 to 1.8 times the measured one, though two of LaLuO₃ had a third too little. So a rise in κ that comes from adding either may not be real.", "atoms_in_the_cell": {"La": 14, "Mg": 3, "O": 62, "Si": 19}, "density_g_per_cm3": 4.366, "youngs_modulus_gpa": 86.452, "mean_coordination": 5.444, "mean_bond_length_angstrom": 2.15, "formation_energy_ev_per_atom": -3.351, "bulk_modulus_gpa": 69.354, "shear_modulus_gpa": 33.45, "failures": [], "structure_from_the_learned_potential": {"cubic_cell_side_angstrom": 11.06, "positions_angstrom": {"La": [[6.911, 9.875, 6.977], [3.345, 2.841, 8.721], [6.339, 0.357, 2.769], [9.561, 6.501, 5.573], [7.443, 1.616, 9.312], [3.637, 9.558, 8.645], [0.191, 1.467, 7.306], [6.609, 8.909, 10.549], [3.269, 7.839, 5.206], [6.62, 5.17, 1.636], [2.404, 6.442, 0.826], [0.159, 3.312, 10.625], [6.062, 5.818, 7.851], [0.14, 3.335, 3.903]], "Mg": [[9.867, 0.092, 4.519], [2.778, 10.106, 1.263], [0.355, 8.603, 3.292]], "O": [[1.206, 1.951, 9.171], [4.537, 1.715, 1.495], [8.806, 0.597, 2.218], [2.012, 8.938, 6.966], [4.614, 9.808, 2.027], [4.131, 5.08, 2.233], [9.574, 1.99, 5.419], [7.458, 7.737, 5.697], [2.67, 3.077, 3.03], [5.149, 2.118, 10.003], [5.475, 8.038, 8.419], [9.685, 5.267, 9.593], [5.617, 8.266, 3.805], [4.879, 3.719, 4.289], [6.364, 0.306, 0.38], [5.402, 7.374, 1.17], [4.151, 5.182, 9.009], [7.602, 6.661, 10.631], [2.604, 5.128, 4.631], [9.308, 5.645, 1.09], [7.088, 6.059, 3.644], [2.499, 2.951, 0.322], [0.273, 7.204, 2.063], [5.175, 6.478, 5.588], [9.705, 3.036, 8.35], [0.15, 10.471, 5.83], [0.281, 4.955, 5.872], [3.219, 0.711, 7.376], [5.223, 3.599, 6.948], [4.484, 9.919, 6.036], [10.101, 2.885, 1.991], [10.163, 9.818, 0.826], [2.466, 5.967, 7.126], [11.043, 9.65, 9.45], [2.098, 3.272, 6.565], [1.558, 8.859, 0.369], [0.602, 7.893, 5.099], [2.799, 0.554, 4.716], [0.768, 4.826, 1.608], [10.343, 8.466, 7.245], [0.382, 1.019, 3.773], [10.336, 7.504, 10.639], [7.626, 9.433, 1.737], [5.056, 1.355, 5.416], [7.366, 4.048, 9.148], [1.667, 4.99, 9.576], [8.38, 8.847, 8.941], [9.743, 9.535, 3.391], [7.391, 2.778, 1.789], [7.09, 2.859, 4.994], [8.503, 5.295, 7.207], [3.738, 10.945, 10.728], [2.229, 0.832, 2.024], [10.026, 5.39, 3.548], [6.005, 10.6, 8.853], [9.406, 10.96, 7.89], [2.766, 7.382, 9.512], [7.358, 1.347, 7.054], [9.141, 1.882, 10.936], [1.818, 9.776, 3.182], [3.308, 7.634, 2.762], [7.819, 0.223, 4.808]], "Si": [[7.995, 1.655, 5.625], [3.849, 0.37, 5.943], [9.757, 9.499, 8.444], [10.604, 5.782, 2.104], [6.384, 7.077, 4.674], [0.045, 8.926, 10.906], [8.815, 4.364, 8.495], [2.724, 5.944, 8.81], [5.54, 2.933, 5.55], [9.081, 10.018, 2.004], [3.609, 4.342, 3.556], [8.821, 2.095, 1.437], [1.755, 0.266, 3.532], [9.175, 6.377, 10.669], [0.549, 9.004, 6.31], [4.775, 8.238, 2.381], [1.851, 4.787, 6.14], [4.922, 0.946, 0.009], [2.981, 2.244, 1.632]]}}, "structure_relaxed_by_dft": {"cubic_cell_side_angstrom": 11.046, "positions_angstrom": {"La": [[6.889, 9.867, 6.981], [3.34, 2.832, 8.729], [6.329, 0.35, 2.792], [9.547, 6.494, 5.559], [7.441, 1.61, 9.301], [3.615, 9.55, 8.657], [0.215, 1.468, 7.261], [6.609, 8.914, 10.548], [3.273, 7.823, 5.178], [6.618, 5.134, 1.684], [2.38, 6.446, 0.81], [0.156, 3.268, 10.604], [6.058, 5.823, 7.903], [0.137, 3.339, 3.876]], "Mg": [[9.859, 0.083, 4.518], [2.78, 10.08, 1.285], [0.373, 8.585, 3.288]], "O": [[1.214, 1.919, 9.144], [4.539, 1.701, 1.502], [8.787, 0.581, 2.229], [2.028, 8.911, 6.95], [4.628, 9.797, 2.028], [4.12, 5.081, 2.228], [9.573, 1.991, 5.41], [7.466, 7.761, 5.705], [2.66, 3.072, 3.021], [5.148, 2.106, 9.993], [5.442, 8.05, 8.422], [9.692, 5.218, 9.62], [5.611, 8.238, 3.804], [4.865, 3.724, 4.29], [6.381, 0.3, 0.388], [5.415, 7.358, 1.155], [4.124, 5.184, 9.014], [7.594, 6.674, 10.501], [2.588, 5.127, 4.619], [9.249, 5.71, 1.099], [7.098, 6.034, 3.696], [2.503, 2.922, 0.304], [0.274, 7.213, 2.029], [5.176, 6.495, 5.628], [9.703, 3.012, 8.333], [0.178, 10.451, 5.81], [0.259, 4.925, 5.857], [3.234, 0.708, 7.376], [5.217, 3.603, 6.956], [4.492, 9.908, 6.0], [10.071, 2.891, 1.977], [10.117, 9.799, 0.805], [2.442, 5.957, 7.114], [11.033, 9.679, 9.43], [2.092, 3.253, 6.545], [1.555, 8.871, 0.368], [0.598, 7.862, 5.091], [2.785, 0.594, 4.728], [0.736, 4.828, 1.555], [10.331, 8.463, 7.24], [0.37, 1.02, 3.764], [10.338, 7.5, 10.58], [7.601, 9.394, 1.766], [5.063, 1.36, 5.398], [7.369, 4.022, 9.142], [1.631, 4.96, 9.541], [8.369, 8.912, 8.947], [9.745, 9.511, 3.396], [7.373, 2.761, 1.788], [7.09, 2.872, 5.0], [8.512, 5.315, 7.228], [3.75, 10.906, 10.729], [2.224, 0.819, 2.025], [10.023, 5.397, 3.532], [5.966, 10.607, 8.859], [9.411, 10.975, 7.826], [2.72, 7.368, 9.509], [7.343, 1.347, 7.048], [9.134, 1.834, 10.922], [1.842, 9.755, 3.214], [3.306, 7.629, 2.734], [7.809, 0.223, 4.8]], "Si": [[7.992, 1.657, 5.623], [3.856, 0.375, 5.93], [9.752, 9.525, 8.415], [10.575, 5.796, 2.08], [6.387, 7.075, 4.7], [0.043, 8.929, 10.878], [8.822, 4.349, 8.493], [2.687, 5.93, 8.795], [5.536, 2.943, 5.551], [9.061, 9.985, 2.013], [3.595, 4.338, 3.549], [8.801, 2.069, 1.437], [1.751, 0.267, 3.543], [9.161, 6.383, 10.629], [0.558, 8.978, 6.298], [4.786, 8.22, 2.37], [1.834, 4.774, 6.127], [4.933, 0.93, 0.015], [2.978, 2.226, 1.628]]}}, "run_times": ["melt and quench on the learned potential PET-MAD-S 1.6 (with VASP's single points, to correct its pressure), 6 runs (96 to 101 atoms): 6,259 to 8,289 s each on 4 vCPUs (AMD EPYC, Intel Xeon).", "r²SCAN+rVV10 relaxation in VASP, 6 runs (96 to 101 atoms): 427 to 1,043 s each on 16 vCPUs (AMD EPYC, Intel Xeon).", "r²SCAN response to a field in VASP, 4 runs (96 to 101 atoms): 1,144 to 2,321 s each on 16 vCPUs (AMD EPYC, Intel Xeon).", "r²SCAN+rVV10 force constants in VASP, 4 runs (96 to 101 atoms): 890 to 1,282 s each on 16 vCPUs (AMD EPYC, Intel Xeon).", "r²SCAN+rVV10 elastic constants in VASP, 6 runs (96 to 101 atoms): 1,440 to 2,988 s each on 16 vCPUs (AMD EPYC).", "HSE06 levels in VASP, 4 runs (96 to 101 atoms): 185 to 364 s each on 16 vCPUs (AMD EPYC, Intel Xeon).", "r²SCAN optical spectrum in VASP, 4 runs (96 to 101 atoms): 868 to 1,349 s each on 16 vCPUs (AMD EPYC, Intel Xeon)."]}